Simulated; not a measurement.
{"formula": "CsTl2IF2", "space_group": "P2_1/m", "property": "relaxed structure and formation energy", "method": {"name": "r²SCAN+rVV10", "program": "our DFT code"}, "notes": ["The values with spin–orbit coupling rest on a further run, with no atom moved. All the others leave it out. In our tests on six compounds, our DFT code and VASP differed by 0.01 eV per atom on average in the coupling's effect on the formation energy.", "The hull is built from a list of measured and predicted phases of these elements, in the same method. Most of those were relaxed by a learned potential and then loosely by DFT, which in a few left the potential's cell as it was.", "Without spin–orbit coupling, which lowers free atoms of Tl, Pb, Bi and Po, the cohesive energy is too high.", "A label such as Tl1 counts that element's sites, in the structure's order.", "The formation energy is relative to bcc Cs, hcp Tl, solid I₂ and F₂ molecules.", "Our list of phases has no other structure of this formula, so none was compared.", "Without spin–orbit coupling, the gap in r²SCAN+rVV10 of a halide of Tl or Pb is typically about 10% too narrow.", "With spin–orbit coupling a gap in r²SCAN+rVV10 is usually too narrow, so it needn't be nearer the real one than the gap without."], "values": {"formation_energy_eV_per_atom": -1.844, "energy_above_hull_meV_per_atom": 16, "cohesive_energy_eV_per_atom": 3.3, "band_gap_eV": 3.4, "gap_is_direct": false, "least_direct_gap_eV": 3.5, "density_g_per_cm3": 6.48, "volume_Å3_per_atom": 30.19, "magnetic_order": "none", "formation_energy_with_spin_orbit_eV_per_atom": -1.788, "band_gap_with_spin_orbit_eV": 3.11, "least_direct_gap_with_spin_orbit_eV": 3.17, "dimensions_of_bonding": 3, "is_polar": false, "nearest_neighbours_Å": {"Tl–F": 2.4, "Cs–F": 2.9, "Tl–I": 3.34}, "neighbours": {"Cs": "4 F (2 at 2.90 and 2 at 2.97 Å), 1 Tl at 3.72 Å and 3 I (1 at 3.88 and 2 at 3.93 Å) [1 more I at 4.46 Å]", "Tl1": "2 F at 2.43 Å (92° apart) and 1 I at 3.34 Å [TlF₂I trigonal pyramid; 2 more F at 3.32 Å]", "Tl2": "2 F at 2.40 Å (80° apart), 3 I (1 at 3.52 and 2 at 3.96 Å) and 1 Tl at 3.74 Å [1 more I at 4.19 Å]", "I": "4 Tl (1 at 3.34, 1 at 3.52 and 2 at 3.96 Å) and 3 Cs (1 at 3.88 and 2 at 3.93 Å)", "F": "2 Tl at 2.40 and 2.43 Å (122° apart) and 2 Cs at 2.90 and 2.97 Å"}, "shortest_distances_of_other_pairs_Å": {"Tl–Tl": 3.64}, "lowest_mixture_of_other_formulas": [{"formula": "TlF", "space_group": "Pbcm", "share_of_atoms": 0.667, "formation_energy_eV_per_atom": -1.889, "structure_is_from": "the Materials Project"}, {"formula": "CsI", "space_group": "Pm-3m", "share_of_atoms": 0.333, "formation_energy_eV_per_atom": -1.802, "structure_is_from": "the Materials Project"}], "energy_above_that_mixture_meV_per_atom": 16}, "structure": {"cell": {"a": 7.294, "b": 6.602, "c": 7.65, "beta": 100.42}, "sites": [["Cs", "2e", 0.158, 0.25, 0.4616], ["Tl", "2e", 0.0948, 0.25, 0.9686], ["Tl", "2e", 0.6003, 0.25, 0.1743], ["I", "2e", 0.6633, 0.25, 0.7292], ["F", "4f", 0.1447, 0.5153, 0.7611]], "relaxed_in": "r²SCAN+rVV10", "before_relaxation": {"source": "a calculated one from the Alexandria database", "space_group": "P2_1/m", "cell": {"a": 7.978, "b": 6.666, "c": 8.34, "beta": 105.08}, "sites": [["Cs", "2e", 0.1757, 0.25, 0.4445], ["Tl", "2e", 0.0997, 0.25, 0.9275], ["Tl", "2e", 0.6297, 0.25, 0.1831], ["I", "2e", 0.6582, 0.25, 0.7755], ["F", "4f", 0.1329, 0.5033, 0.7261]]}}, "notes_on_the_results": {"notes": ["DFT reaches this structure both by itself and after a learned potential has taken the relaxation's first steps. No distortion of lower symmetry was looked for, except any that an order of spins or orbitals brings, so the crystal may be unstable against one.", "Through its 1 I and 2 F, Tl1 shares corners with 5 Tl (Tl–I/F–Tl 75 to 122°). Through its 3 I and 2 F, Tl2 shares edges with 2 Tl, and corners with 7 Tl (Tl–I/F–Tl 75 to 122°). That count leaves out Cs.", "No moments survive from a start with parallel spins.", "The band gap is indirect, from the zone-boundary point k = (0.5, 0, −0.5) to a point near k = (0.21, 0.31, −0.42). The least direct gap lies at a point near k = (0.25, 0.3, −0.45). Here k is in the reciprocal axes of the conventional cell."], "on_the_method": {"known_error": "On compounds with a large volume per atom in our tests, it missed measured formation enthalpies by 0.06 eV per atom and volumes by 1.7% on average. Its competing phases and elements may have used any of our builds. Put on one zero, their energies agreed within 0.13 meV per atom in nine of ten, but about one magnetic run in fifty ended in another state."}}, "run_times": {"relaxation_and_ground_state": ["The learned potential PET-MAD, first guess at the structure, which DFT may not use (12 atoms): 11 s on 4 vCPUs (Intel Xeon).", "Our DFT code, r²SCAN+rVV10 single point, 3 runs (12 atoms): from 14 s (3×3×3 k-mesh) to 25 s (24 k-points, spin-polarised) on 4 vCPUs (Intel Xeon), summing to 63 s.", "Our DFT code, r²SCAN+rVV10 single point (12 atoms, 120 k-points): 6 s on 16 vCPUs (AMD EPYC).", "Our DFT code, r²SCAN+rVV10 relaxation, 3 runs (12 atoms): from 5 s (3×3×3 k-mesh, 2 steps) to 14 s (24 k-points, 10 steps) on 16 vCPUs (AMD EPYC), summing to 26 s.", "Our DFT code, r²SCAN+rVV10 single point with band energies, 3 runs (12 atoms, 24 k-points): from 5 s (bands at 54 k-points) to 16 s (bands at 74 k-points) on 16 vCPUs, summing to 36 s.", "Our DFT code, r²SCAN+rVV10+SOC single point with band energies, 2 runs (12 atoms, 3×3×3 k-mesh): 11 s (bands at 16 k-points) and 11 s (with a search for the band edges over many further k-points) on 16 vCPUs (AMD EPYC).", "Together these used 29 vCPU-minutes."]}}